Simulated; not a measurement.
{"formula": "Cs2Cu2ZrS4", "space_group": "C222", "property": "spin–orbit splittings at the band edges", "method": {"name": "r²SCAN with spin–orbit coupling", "program": "dft", "known_error": "In our tests on 11 semiconductors with no atom heavier than tellurium, r²SCAN's split-off energies were typically 5% under the measured ones (in Carrier and Wei, arXiv:cond-mat/0403409), while its gaps are usually too narrow, and its spin splittings have had only one test against measurement (Sakano et al., arXiv:1205.3005)."}, "notes": ["The bands, and so the gap, were made self-consistent with spin–orbit coupling, with no atom moved.", "Coordinates of k are in the reciprocal axes of the conventional cell.", "The remaining notes are on the crystal's structure and ground state.", "r²SCAN+rVV10 puts Cu's and Ag's filled d levels too high, so such a compound's gap is typically 0.6 to 1.1 eV too narrow, and can close."], "values": {"r²SCAN_gap_without_the_coupling_eV": 2.2, "r²SCAN_gap_with_the_coupling_eV": 2.18, "valence_top_at": "near k = (0, 0, 0.17)", "conduction_bottom_at": "zone-boundary point k = (0, 1, 0)", "valence_spin_splitting_meV": 26, "conduction_spin_splitting_meV": 0, "conduction_spin_splitting_coefficient_α_eV_Å": 0.05}, "structure": {"cell": {"a": 5.738, "b": 13.876, "c": 5.742}, "sites": [["Cs", "4k", 0.25, 0.25, 0.2625], ["Cu", "2a", 0, 0, 0], ["Cu", "2c", 0.5, 0, 0.5], ["Zr", "2b", 0, 0.5, 0], ["S", "8l", 0.2512, 0.4078, 0.7501]], "relaxed_in": "r²SCAN+rVV10", "starting_structure": "a calculated one, made by putting other elements into a structure from the Materials Project or the Crystallography Open Database and relaxing it with the learned potential PET-OMat"}, "ground_state": {"method": "r²SCAN+rVV10", "program": "dft", "energy_above_hull_meV_per_atom": 44, "magnetic_order": "none"}, "notes_on_the_results": {"notes": ["Without the coupling, neither edge is a threefold level that lies clear of the other bands, so no split-off energy is given.", "Spins at the valence edge: the band's two branches lie 26 meV apart. The edge lies 0.182 Å⁻¹ from Γ, where time reversal makes them meet, and 46 meV higher than the band there. That is more than the splitting, so the edge has been moved by something else, and no linear coefficient describes it. Close to Γ the band's branches part by 2αk, with α of 0.31 eV Å along [0 0 1], 0.20 along [1 0 0], and next to nothing at right angles to both, which doesn't count as the edge's.", "Spins at the conduction edge: the band's two branches lie within 1 meV of each other. Near the zone-boundary point k = (0, 1, 0) they part by 2αk, with a linear coefficient α of 0.05 eV Å along [1 0 0], under 0.05 along [0 0 1], and next to nothing at right angles to both. The spins turn the opposite way to k as k goes round the point, in Dresselhaus's pattern. Their component along any one axis makes up at most 75% of their squared length, with each direction of k weighted by its splitting squared. Rashba's pattern makes up 0% of the spins' squared length, with the same weights."]}, "run_times": {"this_property": ["r²SCAN single point, 2 runs (9 atoms): 4 s (36 k-points) and 9 s (160 k-points) on 4 vCPUs (AMD EPYC).", "r²SCAN single point with band energies, 2 runs (9 atoms, 36 k-points): 14 s (bands at 11 k-points) and 38 s (bands at 72 k-points) on 4 vCPUs (Intel Xeon).", "r²SCAN+SOC single point with band energies (9 atoms, 36 k-points, with a search for the band edges over many further k-points): 57 s on 16 vCPUs (Intel Xeon).", "Together these used 20 vCPU-minutes."]}}